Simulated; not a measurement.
{"material": "Ce(001) on Ti-ended Ti₂AlC(0001) (211 MAX structure)", "family": "metal films on conducting carbides and nitrides", "design": {"metal": "Ce(001)", "substrate": "Ti2AlC(0001):Ti"}, "method": "The DFT code. r²SCAN+rVV10 with PAW at 450 eV, with spin where the film is Fe, Co, Ni or Cr. A film of four planes (six for Ga, Sb and Bi) is strained to share a cell with the ceramic's slab, usually of up to 140 atoms. PET-MAD picks the best of 16 placings, and DFT relaxes the ceramic's upper half and the film's two nearest planes, with the rest of the film rigid. Each material's crystal and surface energy were calculated once beforehand, and aren't among a design's timed runs.", "check_against_measurements": {"summary": "The work of adhesion was compared with published wetting, mostly read at second hand (Samsonov 1980, Xiao 1996, Nicholas 1998, Frage 2002, and others). Nearly all is of liquid drops, whose works were divided by 0.78, the median ratio of the liquids' measured tensions to the calculated surface energies. Only six pairs on these crystals were scored, too few for a verdict. Changes between Ag, Cu, Co and Ni on TiN were 0.89 J/m² off, against 1.68 for predicting none. The one change of substrate was 2.7 J/m² off, against a single doubtful angle for Co on ZrN, so the least change is supported only for a change of metal. On TiN and TiC, Ag, Cu, Co and Sn came out 0.5 to 1.2 J/m² too high. Pairs that reacted in the laboratory or were disputed were left out, though some are allowed here, such as Co on TiC. The angle was not scored, and the height is unchecked. Those six are all on the rock salt structure. Two that were found later, Cu on Mo₂C and Ag on Ti₂SnC, were missed by 0.1 and 0.2 J/m². The second was calculated to wet fully, so its value is just twice silver's surface energy. The other structures are unchecked, as are films of Sb, Bi and compounds.", "properties": {"work of adhesion": {"bar": "missed, with an error in a change of 1.30 J/m² where at most 0.45 was allowed, on 4 independent changes where 8 were needed", "least_change_taken_as_resolved": "1.5 J/m²"}}}, "no_result": "A structure did not settle.", "run_times": ["search of a film's placings with PET-MAD (156 atoms): 91 s on 16 vCPUs (AMD EPYC).", "r²SCAN+rVV10 relaxation of a slab, 13 runs (44 to 156 atoms): 4,825 to 8,328 s each on 16 vCPUs (AMD EPYC, Intel Xeon).", "r²SCAN+rVV10 relaxation of a slab (112 atoms): 60 s on 16 vCPUs (Intel Xeon)."]}